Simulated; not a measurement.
{"formula": "Ba2ZnWO6", "space_group": "Fm-3m", "property": "Bader charges", "method": {"name": "r²SCAN, with Bader's analysis of the density", "program": "our DFT code", "known_error": "In our tests on over 100 crystals, our DFT code's and VASP's mean charges of an element differed by 0.01 e in the median, and by about 0.3 e at most, in perchlorates, where our DFT code's match a calculation with all the electrons."}, "notes": ["A Bader charge is not an oxidation state: in a salt it's usually smaller, and in an alloy it also counts how the atoms share the space.", "Our own script averages the atoms' charges, and gives any maximum of the density on a bond between two like atoms of a non-metal or metalloid to those atoms.", "The values leave out spin–orbit coupling.", "The remaining notes are on the crystal's structure and ground state.", "In a wide-gap oxide of Ti, V, Nb, Ta, Mo or W, the gap in r²SCAN is typically 0 to 15% below the measured edge of absorption, by our tests."], "values": {"mean_charges_e": {"Ba": 1.61, "Zn": 1.4, "W": 3.08, "O": -1.28}, "mean_basin_volumes_Å3": {"Ba": 21.1, "Zn": 8.8, "W": 8.5, "O": 12.4}}, "structure": {"cell": {"a": 8.126}, "sites": [["Ba", "8c", 0.25, 0.25, 0.25], ["Zn", "4a", 0, 0, 0], ["W", "4b", 0.5, 0.5, 0.5], ["O", "24e", 0.2627, 0, 0]], "relaxed_in": "r²SCAN", "starting_structure": "a calculated one from the Materials Project"}, "ground_state": {"method": "r²SCAN", "program": "our DFT code", "energy_above_hull_meV_per_atom": 0, "magnetic_order": "none"}, "run_times": {"this_property": ["Our DFT code, r²SCAN single point with Bader charges (10 atoms, 7×7×7 k-mesh): 7 s on 4 vCPUs (AMD EPYC)."]}}